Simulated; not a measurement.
{"formula": "Sc6Fe2Al", "space_group": "Immm", "property": "electric field gradients and quadrupole couplings", "method": {"name": "r²SCAN", "program": "dft", "known_error": "In our tests on 74 crystals, none a known magnet or with a U, 83 quadrupole couplings lay typically 10% from the measured ones, but small ones can be far off, and in four salts with nearly degenerate d orbitals Fe's Mössbauer splittings were mostly 1.6 to 3 times too large."}, "notes": ["The gradients are for atoms at rest. Vzz is the tensor's principal value of largest size. A coupling is the size of eQVzz/h, for the isotope's tabulated quadrupole moment Q (Stone, IAEA, INDC(NDS)-0833, 2021). A site's number counts its element's sites in the structure's order.", "The gradients are those of the magnetic state, whose order, uneven filling of the orbitals or slight distortion can give a site a gradient or an asymmetry that the structure's symmetry forbids. Where it makes a site's atoms differ, the largest is given. An NQR line leaves out the hyperfine field of that order, which would split it.", "The remaining notes are on the crystal's structure and ground state.", "r²SCAN puts the magnetic metals Cr, Fe and Co too low in energy beside many of their compounds, so one that has been made can seem unstable, most of all where that element is among its competing phases.", "r²SCAN can give a metal moments that are too large, or that the real one lacks, and can choose the wrong order."], "caution": "Some of these results are doubtful; see the notes after them.", "values": {"sites": {"Sc1": {"Vzz_1e21_V_per_m2": 2.18, "asymmetry": 0.96, "isotope": "45Sc", "quadrupole_coupling_size_MHz": 11.6, "highest_NQR_line_MHz": 2.24}, "Sc2": {"Vzz_1e21_V_per_m2": -1.02, "asymmetry": 1.0, "isotope": "45Sc", "quadrupole_coupling_size_MHz": 5.43, "highest_NQR_line_MHz": 1.04}, "Sc3": {"Vzz_1e21_V_per_m2": -3.6, "asymmetry": 0.13, "isotope": "45Sc", "quadrupole_coupling_size_MHz": 19.1, "highest_NQR_line_MHz": 4.1}, "Fe1": {"Vzz_1e21_V_per_m2": 6.42, "asymmetry": 0.52}, "Fe2": {"Vzz_1e21_V_per_m2": -3.24, "asymmetry": 0.32}, "Al1": {"Vzz_1e21_V_per_m2": -1.15, "asymmetry": 0.53, "Vzz_axis": "along c", "isotope": "27Al", "quadrupole_coupling_size_MHz": 4.09, "highest_NQR_line_MHz": 1.17}, "Al2": {"Vzz_1e21_V_per_m2": -0.45, "asymmetry": 0.22, "Vzz_axis": "along a", "isotope": "27Al", "quadrupole_coupling_size_MHz": 1.58, "highest_NQR_line_MHz": 0.469}}}, "structure": {"cell": {"a": 8.933, "b": 8.816, "c": 9.317}, "sites": [["Sc", "8l", 0, 0.2939, 0.2392], ["Sc", "8m", 0.2084, 0, 0.1842], ["Sc", "8n", 0.2804, 0.3147, 0], ["Fe", "4g", 0, 0.1301, 0], ["Fe", "4i", 0, 0, 0.3833], ["Al", "2b", 0, 0.5, 0.5], ["Al", "2d", 0.5, 0, 0.5]], "relaxed_in": "r²SCAN", "starting_structure": "a calculated one from the Alexandria database"}, "ground_state": {"method": "r²SCAN", "program": "dft", "energy_above_hull_meV_per_atom": 54, "magnetic_order": "ferromagnetic"}, "notes_on_the_results": {"notes": ["By Löwdin's projections, Al1's p orbital along the axis of Vzz holds 1.07 electrons, and the two across it 1.02 each on average; Al2's p orbital along the axis of Vzz holds 1.00 electrons, and the two across it 0.98 each on average. These counts move charge from anions to cations, so they compare only between sites with like neighbours, and to about 0.03 electron. In our tests an imbalance of under 0.2 electron followed the gradient poorly.", "At Sc1, Sc2, Sc3, Fe1 and Fe2, a coarser mesh of k-points may change the gradient by up to a quarter, or by 0.04 × 10²¹ V/m² where it is small.", "Where the asymmetry is near 1, Vzz's sign and axis say little."]}, "run_times": {"this_property": ["r²SCAN single point with electric field gradients, 2 runs (18 atoms, spin-polarised): 75 s (500 k-points) and 94 s (256 k-points) on 16 vCPUs (AMD EPYC).", "r²SCAN single point (18 atoms, 256 k-points, spin-polarised): 76 s on 16 vCPUs (AMD EPYC).", "Together these used 65 vCPU-minutes."]}}